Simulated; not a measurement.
{"formula": "SrSn2F6", "space_group": "C2/c", "property": "phonon spectrum", "method": {"name": "harmonic phonons by finite displacements in r²SCAN", "program": "Our DFT code for the forces and phonopy 4.13 for the interpolation, with our own scripts for the force constants and sums", "known_error": "In our tests of r²SCAN, 11 of 136 crystals with a measured structure had an imaginary mode, and in 7 crystals whose lowest mode was at 20i to 73i cm⁻¹, VASP's lay within 9 cm⁻¹ of it."}, "notes": ["The force constants are from frozen waves at 6 distinct wavevectors, on a superlattice that is at least 11 Å across.", "The LO–TO splitting is from Born charges and ε∞ found by perturbation theory in our DFT code with r²SCAN.", "The optical frequencies at Γ are without the shift of the longitudinal modes.", "The zone's boundary is listed only where a wave doubles the cell.", "The dispersion's lines are in the reciprocal axes of the conventional cell, and run from Γ up to the wave that doubles the primitive cell. A point with * is interpolated, which is least sure for the lowest branches, and can make a real mode imaginary. At ζ = 0 the longitudinal modes have their shift for that direction. A mode with * that lies below the lowest calculated one may be the interpolation's own error.", "A negative frequency is an imaginary one.", "Wavevectors q are in the reciprocal axes of the conventional cell. After ≡ comes the shortest equivalent one.", "The values leave out spin–orbit coupling.", "The remaining notes are on the crystal's structure and ground state.", "The gap of a halide in r²SCAN is typically 25 to 35% too narrow, by our tests."], "caution": "Some of these results are doubtful; see the notes after them.", "values": {"has_imaginary_modes": true, "most_imaginary_frequency_cm-1": -11, "most_imaginary_at": "q = (1, 0, 0) ≡ (0, 1, 0)", "highest_frequency_cm-1": 482, "optical_frequencies_at_gamma_cm-1": [34, 53, 55, 61, 65, 80, 86, 89, 93, 115, 116, 117, 120, 128, 135, 143, 144, 158, 158, 162, 167, 174, 181, 195, 207, 208, 208, 220, 225, 225, 228, 240, 257, 263, 271, 277, 286, 289, 296, 299, 312, 341, 349, 352, 369, 382, 402, 418, 427, 431, 444], "highest_longitudinal_frequency_at_gamma_cm-1": 482, "frequencies_at_zone_boundary_cm-1": {"q = (1, 0, 0) ≡ (0, 1, 0)": [-11, 29, 43, 58, 64, 71, 72, 73, 74, 80, 96, 99, 102, 111, 114, 125, 130, 131, 136, 151, 151, 153, 162, 168, 180, 190, 193, 201, 210, 216, 222, 225, 244, 245, 251, 255, 264, 276, 285, 289, 290, 302, 310, 312, 338, 341, 357, 372, 386, 424, 429, 431, 440, 460], "q = (0, 0, 1/2)": [24, 24, 46, 46, 60, 60, 66, 66, 69, 69, 89, 89, 108, 108, 128, 128, 136, 136, 147, 147, 154, 154, 163, 163, 181, 181, 193, 193, 217, 217, 219, 219, 230, 230, 252, 252, 261, 261, 277, 277, 301, 301, 317, 317, 347, 347, 365, 365, 386, 386, 431, 431, 462, 462], "q = (1/2, 1/2, 0)": [25, 31, 38, 52, 56, 66, 74, 81, 81, 86, 88, 90, 107, 113, 116, 120, 129, 133, 136, 153, 159, 159, 167, 172, 172, 184, 190, 205, 208, 214, 218, 223, 238, 245, 257, 263, 265, 268, 275, 286, 290, 297, 302, 312, 331, 355, 369, 379, 398, 406, 426, 434, 442, 456], "q = (1/2, 1/2, 1/2)": [29, 29, 40, 51, 54, 59, 61, 70, 73, 79, 89, 91, 102, 115, 125, 130, 133, 138, 140, 148, 154, 156, 161, 174, 177, 185, 192, 198, 209, 212, 216, 226, 234, 243, 248, 252, 253, 271, 277, 281, 296, 298, 305, 318, 345, 356, 365, 376, 380, 387, 423, 448, 452, 461], "q = (1, 0, 1/2)": [46, 46, 53, 53, 63, 63, 71, 71, 82, 82, 97, 97, 104, 104, 122, 122, 134, 134, 140, 140, 148, 148, 170, 170, 185, 185, 187, 187, 217, 217, 224, 224, 232, 232, 262, 262, 267, 267, 275, 275, 289, 289, 305, 305, 360, 360, 372, 372, 378, 378, 434, 434, 459, 459]}, "dispersion_cm-1": {"(ζ, 0, 0)": {"ζ = 0": [0, 0, 0, 53, 54, 55, 65, 66, 80, 86, 89, 93, 116, 117, 119, 120, 128, 135, 144, 145, 158, 158, 163, 167, 181, 189, 195, 207, 208, 208, 220, 225, 228, 235, 240, 260, 263, 271, 277, 289, 289, 296, 299, 312, 349, 352, 369, 382, 402, 411, 418, 431, 444, 454], "ζ = 1/2*": [22, 25, 41, 60, 61, 62, 66, 70, 76, 86, 93, 95, 106, 106, 116, 124, 127, 135, 137, 148, 149, 162, 164, 166, 181, 186, 198, 201, 209, 216, 221, 224, 227, 239, 261, 263, 264, 269, 275, 286, 294, 297, 298, 313, 339, 347, 372, 384, 390, 419, 420, 436, 440, 455], "ζ = 1": [-11, 29, 43, 58, 64, 71, 72, 73, 74, 80, 96, 99, 102, 111, 114, 125, 130, 131, 136, 151, 151, 153, 162, 168, 180, 190, 193, 201, 210, 216, 222, 225, 244, 245, 251, 255, 264, 276, 285, 289, 290, 302, 310, 312, 338, 341, 357, 372, 386, 424, 429, 431, 440, 460]}, "(0, ζ, 0)": {"ζ = 0": [0, 0, 0, 34, 53, 55, 61, 65, 80, 86, 89, 93, 115, 117, 120, 128, 130, 135, 143, 147, 158, 162, 167, 174, 181, 182, 195, 208, 208, 219, 220, 225, 225, 240, 257, 263, 271, 276, 281, 286, 296, 299, 300, 336, 341, 349, 352, 369, 392, 402, 427, 431, 444, 458], "ζ = 1/2*": [-14, 34, 35, 52, 52, 62, 67, 70, 73, 85, 94, 94, 104, 115, 123, 128, 131, 132, 142, 148, 154, 160, 162, 175, 179, 185, 191, 203, 211, 212, 223, 228, 238, 242, 250, 262, 264, 277, 285, 288, 291, 301, 304, 325, 333, 349, 355, 371, 387, 417, 426, 430, 444, 459], "ζ = 2/3*": [-15, 32, 41, 56, 58, 66, 69, 70, 72, 87, 93, 95, 100, 113, 119, 126, 132, 133, 143, 144, 153, 157, 161, 175, 180, 182, 195, 202, 208, 213, 224, 227, 243, 244, 247, 259, 264, 277, 286, 289, 289, 303, 305, 319, 333, 347, 356, 372, 386, 423, 425, 429, 443, 459], "ζ = 1": [-11, 29, 43, 58, 64, 71, 72, 73, 74, 80, 96, 99, 102, 111, 114, 125, 130, 131, 136, 151, 151, 153, 162, 168, 180, 190, 193, 201, 210, 216, 222, 225, 244, 245, 251, 255, 264, 276, 285, 289, 290, 302, 310, 312, 338, 341, 357, 372, 386, 424, 429, 431, 440, 460]}, "(0, 0, ζ)": {"ζ = 0": [0, 0, 0, 34, 53, 55, 63, 65, 80, 86, 89, 93, 116, 117, 120, 122, 128, 135, 143, 144, 158, 158, 167, 168, 175, 181, 195, 207, 208, 208, 220, 225, 228, 229, 250, 258, 263, 271, 277, 289, 296, 299, 312, 324, 346, 349, 352, 369, 382, 402, 418, 431, 444, 482], "ζ = 1/4*": [17, 25, 29, 52, 53, 57, 61, 63, 75, 76, 84, 90, 106, 116, 124, 125, 139, 139, 141, 147, 150, 161, 166, 170, 171, 181, 193, 193, 210, 213, 219, 223, 232, 240, 247, 253, 260, 274, 275, 278, 298, 300, 314, 323, 344, 353, 356, 372, 375, 398, 420, 440, 445, 476], "ζ = 1/2": [24, 24, 46, 46, 60, 60, 66, 66, 69, 69, 89, 89, 108, 108, 128, 128, 136, 136, 147, 147, 154, 154, 163, 163, 181, 181, 193, 193, 217, 217, 219, 219, 230, 230, 252, 252, 261, 261, 277, 277, 301, 301, 317, 317, 347, 347, 365, 365, 386, 386, 431, 431, 462, 462]}}, "density_of_states": {"bin_width_cm-1": 25, "percent_of_modes": [1, 5, 9, 7, 6, 9, 8, 6, 7, 6, 7, 6, 4, 2, 4, 4, 2, 4, 3, 0], "percent_imaginary": 0.1}, "mean_frequency_cm-1": null, "zero_point_energy_meV_per_atom": null, "vibrational_entropy_J_per_K_mol_atoms": null, "isochoric_heat_capacity_J_per_K_mol_atoms": null}, "structure": {"cell": {"a": 9.758, "b": 11.826, "c": 5.531, "beta": 106.26}, "sites": [["Sr", "4e", 0, 0.131, 0.25], ["Sn", "8f", 0.1793, 0.3903, 0.074], ["F", "8f", 0.1343, 0.1992, 0.9556], ["F", "8f", 0.142, 0.3145, 0.3831], ["F", "8f", 0.1463, 0.0321, 0.6404]], "relaxed_in": "r²SCAN", "starting_structure": "a calculated one from the Alexandria database"}, "ground_state": {"method": "r²SCAN", "program": "our DFT code", "energy_above_hull_meV_per_atom": 38, "magnetic_order": "none"}, "notes_on_the_results": {"notes": ["There are imaginary modes at 1 of the 6 wavevectors that were calculated. The lowest calculated mode is 11i cm⁻¹ at the zone-boundary point q = (1, 0, 0) ≡ (0, 1, 0). It has 40% of its kinetic energy on Sr, 38% on Sn and 22% on F. Sr moves furthest. So the crystal would probably distort at 0 K, unless zero-point motion prevents it. Heat can make such a structure stable, which harmonic phonons can't show.", "The sums over the modes don't count as values, since they need every mode to be real. With every imaginary mode, which is 0.1% of all, taken as a real one of the same size, the sums over the zone give a mean frequency of 209 cm⁻¹, a zero-point energy of 38.9 meV per atom, and at 298 K an entropy of 31.3 and a heat capacity of 22.5 J/(K·mol of atoms).", "The remaining notes are on the crystal's structure and ground state.", "The crystal lies 38 meV per atom above another structure of this formula, one built by analogy in space group P-1."]}, "run_times": {"this_property": ["Our DFT code, r²SCAN single point, 29 runs (18 atoms, 40 k-points): 20 to 48 s each on 4 vCPUs (Intel Xeon), summing to 15 min.", "Our DFT code, r²SCAN single point, 96 runs (36 atoms, 20 k-points): 9 to 43 s each on 16 vCPUs, summing to 24 min.", "Our DFT code, r²SCAN DFPT permittivity and Born charges with their ground state (18 atoms, 36 k-points, further k-points of its own for the field's response): 15 s on 16 vCPUs (AMD EPYC).", "phonopy, phonon spectrum and thermal properties from given force constants (18 atoms): 14 s on 4 vCPUs (Intel Xeon).", "phonopy, phonon density of states from given force constants (18 atoms): 4 s on 4 vCPUs (Intel Xeon).", "phonopy, phonon dispersion from given force constants (18 atoms): 2 s on 4 vCPUs (Intel Xeon).", "Together these used 7.4 vCPU-hours."]}}